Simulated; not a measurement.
{"formula": "Nb3Au", "space_group": "Pm-3n", "property": "relaxed structure and ground state", "method": {"name": "r²SCANh", "program": "dft", "in_general": "The crystal is relaxed with density functional theory in a plane-wave PAW code, using r²SCANh, a hybrid of r²SCAN with a tenth of exact exchange, with spin. DFT starts from a learned potential's guess (PET-MAD or PET-OMat) where that lies near the starting structure, and from the starting structure too where the guess goes far. A few collinear magnetic orders are tried wherever a moment survives, and the relaxation keeps the starting symmetry unless such an order lowers it. All this is at 0 K, for perfectly ordered crystals, without zero-point energy, spin–orbit coupling, a Hubbard U or long-range dispersion forces. Here r²SCAN relaxes each crystal first and searches its magnetic orders. r²SCANh then relaxes it again on a coarser k-mesh, and its energy is corrected to the usual mesh by the change that r²SCAN shows between the two. That leaves an error of about 2 meV per atom in an insulator, and up to 20 in a metal. Where both functionals give a crystal no moments and a gap of over 0.15 eV, and r²SCAN shows that the coarser mesh displaces its structure, that is corrected in the same way."}, "notes": ["r²SCANh began from r²SCAN's result, and ran on a coarser k-mesh. Its energy is corrected to the usual mesh by the change that r²SCAN shows between the two, which in a metal leaves it uncertain by 5 to 20 meV per atom."], "structure": {"cell": {"a": 5.214}, "sites": [["Nb", "6c", 0.25, 0, 0.5], ["Au", "2a", 0, 0, 0]], "relaxed_in": "r²SCANh", "starting_structure": "a measured one from the Crystallography Open Database", "before_relaxation": {"space_group": "Pm-3n", "cell": {"a": 5.208}, "sites": [["Nb", "6c", 0.25, 0, 0.5], ["Au", "2a", 0, 0, 0]]}}, "values": {"volume_Å3_per_atom": 17.72, "density_g_per_cm3": 11.14, "formation_energy_eV_per_atom": -0.136, "band_gap_eV": 0.0, "magnetic_order": "ferromagnetic", "net_spin_moment_μB_per_formula_unit": 1.5, "largest_atomic_spin_moment_μB": 0.29}, "measured": ["Measured at an unlisted temperature: a = 5.208 Å (Flükiger et al., Physics Letters A, 1969; COD 1510254). The relaxed volume is 0.3% larger."], "notes_on_the_results": {"notes": ["Relaxed Nb₃Au: space group Pm-3n, 8 atoms in the primitive cell, 17.72 Å³ per atom, 11.14 g/cm³", "Neighbours: Nb has 10 Nb (2 at 2.61 and 8 at 3.19 Å) and 4 Au at 2.91 Å. Au has 12 Nb at 2.91 Å [icosahedron].", "Formation energy: −0.136 eV per atom, from bcc Nb (space group Im-3m) and fcc Au (space group Fm-3m).", "Magnetism: ferromagnetic, with a net moment of 1.50 μB per formula unit (μ₀M = 0.246 T). The moments within atomic spheres, whose radii are about 0.4 of each atom's shortest bond and so grow with it, are Nb 0.29, Au 0.08 μB. This order is the lowest that a search in r²SCAN found from ten collinear starts. In r²SCAN itself, the best order with opposed spins lies 1.5 meV per Nb above parallel spins.", "r²SCAN had relaxed the crystal to 17.76 Å³ per atom.", "Band gap (r²SCANh): none, so it is a metal."]}, "run_times": {"this_calculation": ["r²SCAN single point, 14 runs: from 6 s (8 atoms, 256 k-points, light settings) to 2.1 min (16 atoms, 128 k-points, spin-polarised, light settings) on 4 vCPUs, summing to 6.8 min.", "r²SCAN single point, 2 runs (16 atoms, 128 k-points, spin-polarised, light settings): 15 to 31 s each on 16 vCPUs (Intel Xeon).", "r²SCAN relaxation (8 atoms, 256 k-points, spin-polarised, 4 steps): 19 s on 4 vCPUs (Intel Xeon).", "r²SCANh single point, 2 runs (8 atoms, 5×5×5 k-mesh): 16 s and 39 s (spin-polarised) on 16 vCPUs (AMD EPYC).", "r²SCANh relaxation (8 atoms, 5×5×5 k-mesh, spin-polarised, 4 steps): 3.7 min on 16 vCPUs (Intel Xeon).", "Together these used 1.9 vCPU-hours."]}}